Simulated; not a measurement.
{"molecule": "ZrCl(NH2)", "what": "The cross section and rate for the ionisation of amidochlorozirconium by electrons, with its polarisability, in the gas", "formula": "H2ClNZr", "ligands": {"NH2": "amido"}, "about": "Each species is calculated as one molecule in vacuum, in its lowest form found. Molecules are chosen to fill series, and some have never been made.", "series": ["The ions of MCl(NH2), in the gas", "The ions of Zr(NH2)X, in the gas", "The ions of ZrClX, in the gas", "The ions of ZrClₙ(NH2), in the gas", "The ions of ZrCl₂₋ₙ(NH2)ₙ, in the gas", "The ions of ZrCl(NH2)ₙ, in the gas"], "method": {"structure": "The lowest form found of the neutral, a triplet, from starts that the learned potential OrbMol-v2 proposed. It was relaxed in ωB97X-D3(BJ), in PySCF.", "cross_section": "The binary-encounter-Bethe (BEB) model of Kim and Rudd (Phys. Rev. A 50, 3954), a formula with no fitted constant, on the binding and kinetic energies of Hartree–Fock orbitals from PySCF 2.15.1. Those are in def2-TZVP. The level with the largest share (99%) of the orbital that ωB97X-D3(BJ)'s ion lacks is moved to ωB97M-V's vertical ionisation energy, as is any that lies above that, and the others keep Hartree–Fock's energies, which are often too deep. The rates depend strongly on those levels, so they're rougher than the peak. It's the total over all the ions that a collision gives, but leaves out excitation followed by autoionisation. Orbitals of like energies are listed together. Atoms beyond Ne have that basis uncontracted, and SBKJC core potentials, after Huo and Kim (Chem. Phys. Lett. 319, 576). Ionisation from those cores is left out.", "on_G₀W₀'s_levels": "The same sum, on ωB97X-D3(BJ)'s orbitals in that basis, with their binding energies from PySCF's G₀W₀ (density-fitted, by analytic continuation), and with no level moved. Each estimates a band of the photoelectron spectrum, without spin–orbit coupling, though beyond about 20 eV a real band often breaks up into satellites. Levels that DFT puts deeper than 40 eV only keep DFT's energies, and are marked so. A level's make-up is Löwdin's, in the free atoms' orbitals. Each spin has levels of its own, which only roughly stand for the ion's multiplets.", "dipole_and_polarisability": "ωB97M-V without its VV10 term, in PySCF, with all electrons in x2c-TZVPPall and diffuse functions. The polarisability is the electronic part alone, from the dipole in small static fields."}, "checks_against_measurements": ["On 1 measured peak cross section of a transition metal's compound, BEB on Hartree–Fock's levels is off by 0.30 Å² (2.0%), but that is too few to judge. BEB on G₀W₀'s levels is off by 9.7%.", "The rates, and the cross sections away from the peak, aren't checked.", "On 23 measured first photoelectron bands of transition metals' compounds (mostly closed shells), G₀W₀ is off by a mean of 0.25 eV (2.6%) and at most 0.7 eV, which passes the limit of 5% that was set beforehand. Their deeper levels aren't checked.", "On 16 measured polarisabilities (of hydrides, halides, three metallocenes and OsO4), ωB97M-V is off by a mean of 0.31 Å³ (3.6%), which passes the limit of 6% that was set beforehand, as do its trends. It had no case like this one, so this counts as unchecked."], "doubts": ["Some of these results are doubtful; see the notes after them."], "vertical_ionisation_energy_eV": {"ωB97M-V": 6.68, "PBE0-D3(BJ)": 6.81, "r²SCAN-D4": 6.85, "B2GP-PLYP-D3(BJ)": 6.77, "CCSD(T)": 6.83}, "Hartree–Fock_orbitals_[binding_eV,kinetic_eV,electrons]": [[7.1, 16.6, 1, "moved to the ionisation energy"], [8.7, 37.3, 1], [10.8, 35.8, 1], [11.2, 38.1, 1], [12.2, 22.6, 4], [12.9, 27.1, 2], [14.7, 41.0, 2], [17.4, 34.6, 2], [28.2, 16.5, 2], [29.9, 49.8, 2], [39.9, 41.6, 2], [41.0, 39.7, 1], [42.2, 40.3, 3], [67.8, 27.7, 1], [69.2, 27.5, 1], [422.7, 601.9, 2]], "BEB_cross_section_Å²": {"8 eV": 0.344, "10 eV": 0.932, "12 eV": 1.57, "15 eV": 3.22, "20 eV": 5.74, "30 eV": 8.66, "50 eV": 10.7, "70 eV": 11.0, "100 eV": 10.4, "200 eV": 8.09, "500 eV": 4.67, "1000 eV": 2.81}, "its_peak": {"eV": 66, "Å²": 11.0}, "BEB_rate_coefficient_for_Maxwellian_electrons_m³_per_s": {"kT = 2 eV": {"value": 1.1e-15, "with_the_methods'_highest_and_lowest_ionisation_energies": [9.9e-16, 1.1e-15]}, "kT = 3 eV": {"value": 5.4e-15, "with_the_methods'_highest_and_lowest_ionisation_energies": [5.1e-15, 5.4e-15]}, "kT = 5 eV": {"value": 2.4e-14, "with_the_methods'_highest_and_lowest_ionisation_energies": [2.3e-14, 2.4e-14]}, "kT = 10 eV": {"value": 9.6e-14, "with_the_methods'_highest_and_lowest_ionisation_energies": [9.5e-14, 9.6e-14]}}, "on_G₀W₀'s_levels": {"G₀W₀_levels_[binding_eV,kinetic_eV,electrons,make-up]": [[6.8, 18.8, 1, "56% Zr 5s, 36% Zr 4d"], [7.1, 36.5, 1, "92% Zr 4d"], [10.1, 38.0, 2, "84% N 2p"], [11.4, 23.2, 4, "89% Cl 3p"], [12.0, 27.9, 2, "80% Cl 3p"], [13.4, 41.2, 2, "60% N 2p"], [16.4, 35.5, 2, "64% N 2p, 31% H 1s"], [23.7, 16.5, 2, "89% Cl 3s"], [25.9, 50.5, 2, "59% N 2s, 29% H 1s"], [36.3, 40.8, 3, "98% Zr 4p"], [37.3, 40.5, 3, "98% Zr 4p"], [60.5, 27.8, 2, "98% Zr 4s", "DFT's"], [391.6, 601.4, 2, "100% N 1s", "DFT's"]], "BEB_cross_section_Å²": {"8 eV": 0.394, "10 eV": 1.11, "12 eV": 2.04, "15 eV": 4.08, "20 eV": 6.87, "30 eV": 10.1, "50 eV": 12.3, "70 eV": 12.5, "100 eV": 11.8, "200 eV": 9.07, "500 eV": 5.2, "1000 eV": 3.12}, "its_peak": {"eV": 64, "Å²": 12.5}, "BEB_rate_coefficient_for_Maxwellian_electrons_m³_per_s": {"kT = 2 eV": 1.3e-15, "kT = 3 eV": 6.6e-15, "kT = 5 eV": 2.9e-14, "kT = 10 eV": 1.1e-13}, "agreement": "Its first level, at 6.84 eV, is 3% above ωB97M-V's vertical ionisation energy. Its peak is 14% above that on Hartree–Fock's levels, and its rate at kT = 3 eV is 23% above theirs."}, "in_ωB97M-V": {"dipole_moment_D": 3.17, "mean_polarisability_Å³": 14.7}, "atoms_in_ωB97X-D3(BJ)_Å": "Zr 0.000 0.000 0.000; Cl -0.560 -1.384 -1.841; N -1.117 0.888 1.436; H -2.117 0.873 1.589; H -0.699 1.460 2.165", "notes_on_the_results": {"doubts": ["The singlet of ZrCl(NH2) lies too close to its triplet to be sure of its spin."]}, "run_times": ["ωB97X-D3(BJ) relaxations of a neutral species, with its vibrations, and its single points in four functionals and with spin–orbit coupling, and its ions at that structure, its Hartree–Fock orbitals and its dipole in small fields, in PySCF (5 atoms): 1,071 s on 4 vCPUs (AMD EPYC).", "ωB97X-D3(BJ) single points of a neutral and its cation, with the neutral's Hartree–Fock orbitals and G0W0 levels, in PySCF (5 atoms): 50 s on 4 vCPUs (Intel Xeon)."]}